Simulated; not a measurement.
{"formula": "SrMn2As2", "space_group": "P-3m1", "property": "relaxed structure and ground state", "method": {"name": "vdW-DF-cx", "program": "VASP 6.6.1", "in_general": "The crystal is relaxed with density functional theory in VASP, a plane-wave PAW code, using vdW-DF-cx, a nonlocal van der Waals functional, with spin. DFT starts from a learned potential's guess (PET-MAD or PET-OMat) where that lies near the starting structure, and from the starting structure too where the guess goes far. A few collinear magnetic orders are tried wherever a moment survives, and the relaxation keeps the starting symmetry unless such an order lowers it. All this is at 0 K, for perfectly ordered crystals, without zero-point energy, spin–orbit coupling or a Hubbard U. VASP gives the energies, forces and stresses, and our own optimiser moves the atoms and the cell, with the stress corrected for the finite cutoff.", "caveats": ["This functional's exchange is a GGA's, which makes a magnetic insulator's gap far too narrow, or closes it. In our test rev-vdW-DF2 gave NiCl₂ 1.0 eV, where HSE06 gave 4.2."]}, "notes": ["This functional's exchange is a GGA's, which makes a magnetic insulator's gap far too narrow, or closes it. In our test rev-vdW-DF2 gave NiCl₂ 1.0 eV, where HSE06 gave 4.2."], "structure": {"cell": {"a": 4.158, "c": 7.186}, "sites": [["Sr", "1a", 0, 0, 0], ["Mn", "2d", "1/3", "2/3", 0.389], ["As", "2d", "1/3", "2/3", 0.7244]], "relaxed_in": "vdW-DF-cx", "starting_structure": "a calculated one from the Materials Project", "before_relaxation": {"space_group": "P-3m1", "cell": {"a": 4.076, "c": 7.351}, "sites": [["Sr", "1a", 0, 0, 0], ["Mn", "2d", "1/3", "2/3", 0.3877], ["As", "2d", "1/3", "2/3", 0.718]]}}, "values": {"volume_Å3_per_atom": 21.52, "density_g_per_cm3": 5.36, "formation_energy_eV_per_atom": -0.558, "band_gap_eV": 0.0, "magnetic_order": "antiferromagnetic", "net_spin_moment_μB_per_formula_unit": 0.0, "largest_atomic_spin_moment_μB": 3.44}, "notes_on_the_results": {"notes": ["Relaxed SrMn₂As₂: space group P-3m1, 5 atoms in the primitive cell, 21.52 Å³ per atom, 5.36 g/cm³", "Neighbours: Sr has 6 As at 3.11 Å [SrAs₆ octahedron, angles 84 to 96°]. Mn has 4 As (1 at 2.41 and 3 at 2.53 Å) and 3 Mn at 2.88 Å [MnAs₄ tetrahedron]. As has 4 Mn (1 at 2.41 and 3 at 2.53 Å) and 3 Sr at 3.11 Å. The shortest Sr–Mn distance is 3.68 Å.", "Formation energy: −0.558 eV per atom, from fcc Sr (space group Fm-3m), antiferromagnetic fcc Mn (space group Fm-3m, not its usual form) and grey As (space group R-3m).", "Magnetism: antiferromagnetic, with no net moment. Spins are opposed in all of the Mn–Mn pairs at 2.88 Å and in none at 4.16 Å. The spins form alternating (001) layers, 1.6 to 5.6 Å apart. The moments within atomic spheres, whose radii are about 0.4 of each atom's shortest bond and so grow with it, are Mn ±3.44 μB.", "This is the lowest state found from 21 collinear starts. On one structure close to the final one, rougher runs with fewer k-points give the states these energies in meV per Mn, by the share of Mn–Mn pairs that are opposed: this order (all at 2.88 Å and all at 6.08 Å), −362; all at 2.88 Å and none at 6.08 Å, −351; 2/3 at 2.88 Å and 2/3 at 6.08 Å, −278; 1/3 at 2.88 Å and 1/3 at 6.08 Å, −148; parallel, 0. With each relaxed and with the full k-points, this state lies 276 meV per Mn below parallel spins. The list leaves out further states, from −35 up.", "Band gap (vdW-DF-cx): none, so it is a metal. The density of states at the Fermi level, averaged over about 0.1 eV, is 0.30 per eV per atom."]}, "run_times": {"this_calculation": ["The learned potential PET-OMat, first guess at the structure, which DFT may not use (5 atoms): 8 s on 4 vCPUs (Intel Xeon).", "VASP, vdW-DF-cx single point, 27 runs: from 31 s (5 atoms, 75 k-points, spin-polarised, light settings) to 5.5 min (10 atoms, 288 k-points, spin-polarised) on 16 vCPUs, summing to 65 min.", "The learned potential PET-OMat, finite-difference Hessian to precondition DFT's relaxation, 6 runs: from 9 s (5 atoms) to 10 s (10 atoms) on 4 vCPUs (AMD EPYC), summing to 58 s.", "VASP, vdW-DF-cx relaxation, 6 runs (spin-polarised): from 3.3 min (5 atoms, 243 k-points, 5 steps) to 23 min (10 atoms, 135 k-points, 6 steps) on 16 vCPUs, summing to 67 min.", "VASP, vdW-DF-cx single point with band energies (5 atoms, 576 k-points, bands at 616 k-points, spin-polarised): 5.9 min on 16 vCPUs (AMD EPYC).", "Together these used 37 vCPU-hours."]}}